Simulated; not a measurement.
{"formula": "K3NaSn3Se8", "space_group": "P4/nbm", "property": "the band gap in LAK, TASK, mTASK or HLE17, semilocal stand-ins for a hybrid", "method": {"name": "a meta-GGA made for gaps, starting from the crystal as relaxed in r²SCAN+rVV10", "program": "VASP 6.6.1", "settings": {"functional": "LAK"}, "run_in": "LAK", "in_general": "Each meta-GGA is self-consistent on the ground state's structure and magnetic order, without spin–orbit coupling. Against measured gaps, our mean signed errors for s–p semiconductors and for insulators over 4.5 eV were: TASK +0.1 and −0.5 eV, mTASK +0.4 and +0.5, LAK −0.2 and −2.4, HLE17 −0.3 and −1.7, and r²SCAN −0.6 and −2.5. All were low for oxides with empty d shells, and TASK averaged −0.7 in oxides and fluorides. VASP gives the levels, and our own scripts find the band edges. Any check in GPAW calls Libxc through a wrapper of our own for LAK and HLE17, and makes some of its PAW files afresh."}, "values": {"band_gap_in_LAK_in_eV": 2.11, "excess_of_the_least_direct_gap_over_the_band_gap_in_LAK_in_eV": 0}, "structure": {"origin_choice": 2, "cell": {"a": 8.1, "c": 13.712}, "sites": [["K", "2a", 0.25, 0.25, 0], ["K", "4g", 0.25, 0.25, 0.2743], ["Na", "2c", 0.75, 0.25, 0], ["Sn", "2d", 0.75, 0.25, 0.5], ["Sn", "4h", 0.75, 0.25, 0.2445], ["Se", "8m", 0.0671, 0.9329, 0.145], ["Se", "8m", 0.0837, 0.9163, 0.6232]], "relaxed_in": "r²SCAN+rVV10", "starting_structure": "a measured one from the Crystallography Open Database"}, "notes_on_the_results": {"notes": ["Band gap in LAK, by VASP, on the structure that r²SCAN+rVV10 gave: 2.11 eV, direct, at Γ.", "Band gap in r²SCAN+rVV10 itself, by our DFT code in the ground state: 1.84 eV, direct, at Γ."]}, "run_times": {"this_calculation": ["VASP, LAK ground state and band-edge search (30 atoms, 18 k-points): 31 min on 16 vCPUs (Intel Xeon)."]}}